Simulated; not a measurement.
{"material": "amorphous Si₇₀Ba₂₀Y₁₀ oxynitride with 16% N", "nominal_atomic_percent": {"Ba": 7.63, "N": 9.89, "O": 51.94, "Si": 26.71, "Y": 3.82}, "how_its_cells_were_made": "The learned potential PET-MAD-S 1.6 cooled 6 melts of about 101 atoms (starting temperature 3900 to 4200 K) at 87 to 93 K/ps, with its pressure corrected to DFT's, to 45% of their starting temperature, and then to 300 K in a few ps. VASP, in r²SCAN+rVV10 without spin, then relaxed each glass's atoms and volume at 0 K. Springs kept the hot anions from pairing. So fast a quench leaves more disorder than a real glass has, and the composition may really crystallise or unmix.", "cells": 6, "density": {"method": "The volume that VASP's r²SCAN+rVV10 gave after the learned potential's quench.", "known_error": "It was 4% from the measured density (root mean square) in 45 oxide glasses and dense films.", "g_per_cm3": 3.56}, "thermal_conductivity": {"method": "Calculated by the harmonic theory of Allen and Feldman, in r²SCAN+rVV10 without spin, by our plane-wave PAW DFT code. That relaxed each cell's atoms again at its volume, to 0.003 eV/Å, and found its force constants by perturbation theory, at 500 eV and Γ. They were interpolated to 4×4×4 wavevectors, with the long-ranged forces of the Born charges. A mode's diffusivity sums its couplings to the others by the heat flux, and we gave that sum's delta function a Gaussian's standard deviation of 1.3 to 1.4 meV, which is four spacings of the lower half of the modes. The modes have Bose–Einstein statistics, and the structure is frozen at every temperature. Anharmonicity, the long free paths of sound waves, any electrons' heat and a film's interfaces are left out.", "known_error": "It usually reads low, and it failed its check on films. For about 55 bulk oxide glasses at room temperature, it gave a median 0.8 of the measured value, and 0.65 to 1.1 for eight in ten. About a quarter of those were measured as diffusivities, which we multiplied by our own heat capacities. For 19 oxide and nitride films the median was 0.8 too, but that range was 0.5 to 1.6, and it predicted the changes between one laboratory's films no better than assuming none. In–Zn and In–Ga–Zn oxides read 0.45 to 0.75, and no oxide of Hf or Zr could be checked. Other temperatures are nearly unchecked, and the cold values can be much lower still, as Si₃N₄'s was at 100 K.", "numerical_tests": "In tests on three to fourteen oxide cells each, other k-points, a higher cutoff or HSE06 moved the value at 300 K by under 2%. Twice the atoms moved Al₂O₃'s by 2%, and SiO₂'s by −1 ± 8%. VASP's force constants, with our own sum, agreed within 3% in two cells.", "at_300_k_w_per_m_k": 0.645, "its_standard_error_over_the_cells": 0.01, "by_cell_at_300_k_w_per_m_k": {"1": 0.607, "2": 0.659, "3": 0.614, "4": 0.649, "5": 0.694, "6": 0.647}, "thermal_diffusivity_at_300_k_mm2_per_s": 0.349, "by_temperature_w_per_m_k": {"100 K": 0.336, "150 K": 0.454, "200 K": 0.538, "250 K": 0.599, "300 K": 0.645, "400 K": 0.708, "500 K": 0.747, "600 K": 0.772}}, "minimum_thermal_conductivity": {"method": "Cahill and Pohl's formula, for comparison, with the speeds of sound from Voigt's averages of VASP's r²SCAN+rVV10 elastic constants. For those a learned potential proposed how the ions follow a strain.", "known_error": "For about 75 oxides and nitrides, the value at 300 K was a median 1.0 times the measured one, and 0.7 to 1.6 for eight in ten. Such cells' Young's moduli average about a fifth under the measured ones, so the speeds are probably a tenth low.", "longitudinal_and_transverse_speeds_km_per_s": [5.23, 2.94], "at_300_k_w_per_m_k": 0.92, "at_high_temperature_w_per_m_k": 1.0}, "thermodynamics": {"method": "Our harmonic sums over the same r²SCAN+rVV10 modes of our DFT code, at constant volume.", "known_error": "They weren't checked against measurements. They leave out anharmonicity, expansion, the glass transition and the configurational entropy.", "heat_capacity_j_per_g_k": {"100 K": 0.213, "150 K": 0.314, "200 K": 0.396, "250 K": 0.464, "300 K": 0.519, "400 K": 0.602, "500 K": 0.656, "600 K": 0.693}, "vibrational_entropy_at_300_k_j_per_k_and_mole_of_atoms": 17.1, "zero_point_energy_mev_per_atom": 91.4}, "vibrations": {"method": "Our sums over the same harmonic r²SCAN+rVV10 modes and Allen–Feldman diffusivities of our DFT code, with the cells pooled. A participation ratio is 1 where all atoms share a mode's energy equally.", "known_error": "They weren't checked against measurements. In four cells of various glasses, VASP's wavenumbers agreed within about 5 cm⁻¹ (root mean square). So small a cell describes the lowest band poorly, and overstates a localised mode's participation ratio.", "columns": ["per cent of the modes", "their mean diffusivity in mm²/s", "per cent of the conductivity at 300 K", "their mean participation ratio at Γ", "per cent of the infrared intensity at Γ, by the Born charges of every cell"], "by_wavenumber_per_cm": {"0 to 100": [9.7, 0.521, 22.1, 0.14, 1.0], "100 to 200": [14.2, 0.449, 27.1, 0.36, 3.0], "200 to 300": [12.5, 0.352, 17.4, 0.4, 3.4], "300 to 400": [12.1, 0.308, 13.1, 0.42, 4.7], "400 to 500": [11.6, 0.299, 10.6, 0.42, 9.9], "500 to 600": [6.3, 0.207, 3.4, 0.33, 4.3], "600 to 700": [5.4, 0.182, 2.1, 0.27, 4.2], "700 to 800": [5.4, 0.138, 1.3, 0.21, 6.8], "800 to 900": [4.3, 0.074, 0.4, 0.11, 10.3], "900 to 1000": [7.5, 0.149, 1.1, 0.16, 25.5], "1000 to 1100": [7.3, 0.204, 1.1, 0.17, 17.4], "1100 to 1200": [3.1, 0.202, 0.4, 0.09, 7.2], "1200 to 1300": [0.6, 0.059, 0.0, 0.02, 1.9], "1300 to 1400": [0.1, 0.062, 0.0, 0.02, 0.2], "1400 to 1500": [0.1, 0.04, 0.0, 0.02, 0.3]}}, "dielectric_response": {"method": "Perturbation theory in r²SCAN+rVV10 by our DFT code, on a shifted 2×2×2 mesh, with the ions' part from the harmonic modes at Γ. One soft mode can dominate that part in a cell, so these are medians over every cell.", "known_error": "These weren't themselves checked against measurements. In 356 oxide cells both constants were a median 2% above those of a method in VASP, whose static constant erred by about 25% against measured oxides. That one was 1.6 to 1.8 times too high for five of nine films with much La or Zr, and only 0.4 to 0.6 of the four highest measured constants, those of Nb₂O₅, SrTa₂O₆, LaLuO₃ and a bismuth borate.", "electronic_dielectric_constant": 2.86, "static_dielectric_constant": 8.54, "mean_born_charges_e": {"Ba": 2.67, "N": -2.18, "O": -1.86, "Si": 3.14, "Y": 3.58}}, "run_times": ["r²SCAN+rVV10 relaxation, perturbation theory with a field and Allen–Feldman sums in our DFT code, 6 runs (100 to 102 atoms): 457 to 557 s each on 16 vCPUs (AMD EPYC)."]}